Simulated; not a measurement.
{"material": "amorphous Hf₄₅Si₂₈Mg₁₈Ti₉ oxide", "nominal_atomic_percent": {"Hf": 15.96, "Mg": 6.38, "O": 64.54, "Si": 9.93, "Ti": 3.19}, "how_its_cells_were_made": "The learned potential PET-MAD-S 1.6 cooled 6 melts of about 100 atoms (starting temperature 4200 to 4500 K) at 93 to 99 K/ps, with its pressure corrected to DFT's, to 45% of their starting temperature, and then to 300 K in a few ps. VASP, in r²SCAN+rVV10 without spin, then relaxed each glass's atoms and volume at 0 K. Springs kept the hot anions from pairing. So fast a quench leaves more disorder than a real glass has, and the composition may really crystallise or unmix.", "cell": "Number 6 of 6. One cell's values scatter about the glass's.", "atoms_in_the_cell": {"Hf": 16, "Mg": 6, "O": 64, "Si": 10, "Ti": 3}, "structure": {"method": "A learned potential's quench, last relaxed in r²SCAN+rVV10 by our DFT code.", "cubic_cell_side_angstrom": 10.75, "positions_angstrom": {"Hf": [[2.02, 8.95, 5.04], [4.18, 7.59, 8.14], [5.14, 6.73, 2.66], [5.56, 10.49, 9.26], [5.32, 2.54, 6.46], [8.62, 6.01, 2.28], [8.58, 3.34, 10.17], [7.13, 8.66, 7.26], [10.07, 6.91, 5.75], [9.27, 2.81, 2.35], [1.49, 0.7, 2.47], [0.47, 3.65, 4.73], [8.27, 8.87, 3.81], [3.25, 4.12, 2.32], [6.47, 5.54, 5.63], [1.42, 5.54, 7.93]], "Mg": [[4.62, 1.2, 1.89], [7.13, 0.9, 4.43], [3.0, 5.87, 4.96], [1.09, 6.9, 2.87], [8.18, 8.67, 0.1], [6.7, 5.21, 8.77]], "O": [[0.78, 2.11, 6.02], [5.16, 9.68, 7.0], [0.39, 5.04, 6.14], [0.06, 9.21, 5.66], [7.34, 1.73, 6.3], [1.31, 7.06, 4.88], [2.17, 4.61, 0.68], [6.55, 3.49, 9.97], [5.15, 6.16, 9.34], [10.18, 8.39, 10.47], [1.93, 8.68, 2.92], [3.99, 3.64, 9.7], [5.87, 8.54, 9.04], [9.04, 0.08, 4.27], [7.38, 10.56, 8.09], [3.25, 10.54, 1.82], [8.26, 4.22, 1.31], [2.68, 2.22, 2.09], [8.41, 5.72, 5.64], [2.73, 6.56, 9.34], [6.95, 10.23, 0.0], [1.0, 9.95, 9.19], [4.69, 5.35, 1.2], [3.64, 9.75, 9.2], [10.49, 3.37, 0.53], [7.59, 2.61, 3.49], [2.23, 4.11, 4.1], [2.01, 8.54, 0.43], [4.4, 8.23, 1.63], [10.6, 6.92, 7.77], [0.35, 5.5, 9.79], [9.68, 7.39, 3.57], [9.75, 4.4, 3.54], [9.62, 0.49, 6.93], [5.11, 3.1, 2.4], [8.61, 5.07, 9.18], [5.1, 0.92, 5.13], [0.02, 5.82, 1.63], [5.95, 7.02, 6.96], [6.39, 0.46, 2.5], [8.28, 7.8, 8.69], [3.08, 6.22, 6.91], [0.48, 10.59, 1.0], [4.92, 6.39, 4.61], [8.43, 6.77, 0.49], [3.06, 6.13, 2.92], [5.34, 1.71, 8.35], [6.78, 5.16, 3.16], [6.1, 4.29, 7.18], [3.37, 2.83, 6.46], [6.65, 9.64, 4.94], [5.03, 1.31, 10.72], [8.61, 2.09, 8.69], [8.5, 8.26, 5.85], [2.48, 8.98, 7.12], [3.98, 9.22, 4.67], [2.3, 0.87, 7.75], [1.5, 0.09, 4.41], [0.1, 2.02, 3.32], [8.37, 1.54, 0.96], [8.47, 9.71, 1.89], [7.1, 7.55, 2.86], [1.52, 3.54, 8.14], [5.67, 3.7, 4.8]], "Si": [[7.51, 0.19, 1.37], [8.24, 1.09, 7.5], [0.56, 4.81, 0.49], [5.12, 10.06, 5.4], [1.99, 2.35, 7.15], [2.97, 8.96, 1.68], [0.69, 9.38, 10.67], [6.33, 3.6, 3.32], [5.21, 2.6, 9.75], [2.32, 10.11, 8.3]], "Ti": [[10.49, 0.21, 5.37], [3.85, 5.38, 10.28], [9.53, 6.76, 9.45]]}}, "density": {"method": "The volume that VASP's r²SCAN+rVV10 gave after the learned potential's quench.", "known_error": "It was 4% from the measured density (root mean square) in 45 oxide glasses and dense films.", "g_per_cm3": 5.95}, "thermal_conductivity": {"method": "Calculated by the harmonic theory of Allen and Feldman, in r²SCAN+rVV10 without spin, by our plane-wave PAW DFT code. That relaxed the cell's atoms again at its volume, to 0.003 eV/Å, and found its force constants by perturbation theory, at 500 eV and Γ. They were interpolated to 4×4×4 wavevectors, with the long-ranged forces of the Born charges. A mode's diffusivity sums its couplings to the others by the heat flux, and we gave that sum's delta function a Gaussian's standard deviation of 1.3 meV, which is four spacings of the lower half of the modes. The modes have Bose–Einstein statistics, and the structure is frozen at every temperature. Anharmonicity, the long free paths of sound waves, any electrons' heat and a film's interfaces are left out.", "known_error": "It usually reads low, and it failed its check on films. For about 55 bulk oxide glasses at room temperature, it gave a median 0.8 of the measured value, and 0.65 to 1.1 for eight in ten. About a quarter of those were measured as diffusivities, which we multiplied by our own heat capacities. For 19 oxide and nitride films the median was 0.8 too, but that range was 0.5 to 1.6, and it predicted the changes between one laboratory's films no better than assuming none. In–Zn and In–Ga–Zn oxides read 0.45 to 0.75, and no oxide of Hf or Zr could be checked. Other temperatures are nearly unchecked, and the cold values can be much lower still, as Si₃N₄'s was at 100 K.", "at_300_k_w_per_m_k": 0.761, "along_x_y_and_z_at_300_k_w_per_m_k": [0.742, 0.811, 0.73], "by_temperature_w_per_m_k": {"100 K": 0.37, "150 K": 0.517, "200 K": 0.625, "250 K": 0.704, "300 K": 0.761, "400 K": 0.836, "500 K": 0.88, "600 K": 0.907}}, "dielectric_response": {"method": "Perturbation theory in r²SCAN+rVV10 by our DFT code, on a shifted 2×2×2 mesh, with the ions' part from the harmonic modes at Γ. One soft mode can dominate that part in a cell.", "known_error": "These weren't themselves checked against measurements. In 356 oxide cells both constants were a median 2% above those of a method in VASP, whose static constant erred by about 25% against measured oxides. That one was 1.6 to 1.8 times too high for five of nine films with much La or Zr, and only 0.4 to 0.6 of the four highest measured constants, those of Nb₂O₅, SrTa₂O₆, LaLuO₃ and a bismuth borate.", "electronic_dielectric_constant": 3.51, "static_dielectric_constant": 12.4, "mean_born_charges_e": {"Hf": 4.78, "Mg": 2.11, "O": -2.16, "Si": 3.55, "Ti": 4.55}}, "run_times": ["r²SCAN+rVV10 relaxation, perturbation theory with a field and Allen–Feldman sums in our DFT code (99 atoms): 769 s on 16 vCPUs (AMD EPYC)."]}